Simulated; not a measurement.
{"material": "amorphous Zr oxynitride with 50% N", "nominal_atomic_percent": {"N": 30.77, "O": 30.77, "Zr": 38.46}, "how_its_cells_were_made": "The learned potential PET-MAD-S 1.6 cooled 6 melts of about 104 atoms (starting temperature 3600 to 4400 K) at 87 to 870 K/ps, with its pressure corrected to DFT's, to 45% of their starting temperature, and then to 300 K in a few ps. VASP, in r²SCAN+rVV10 without spin, then relaxed each glass's atoms and volume at 0 K. Springs kept the hot anions from pairing. So fast a quench leaves more disorder than a real glass has, and the composition may really crystallise or unmix.", "cell": "Number 3 of 6. One cell's values scatter about the glass's.", "atoms_in_the_cell": {"N": 32, "O": 32, "Zr": 40}, "structure": {"method": "A learned potential's quench, last relaxed in r²SCAN+rVV10 by our DFT code.", "cubic_cell_side_angstrom": 11.192, "positions_angstrom": {"N": [[3.11, 1.87, 5.83], [10.02, 6.62, 11.12], [8.26, 2.61, 2.17], [6.43, 7.1, 6.54], [6.81, 6.39, 0.63], [10.86, 4.48, 1.65], [10.87, 2.57, 10.4], [8.26, 1.87, 7.27], [1.09, 9.6, 5.96], [8.21, 0.28, 4.26], [2.3, 10.79, 3.55], [0.8, 8.43, 1.74], [3.47, 5.65, 1.06], [1.28, 0.01, 0.2], [1.27, 5.48, 10.09], [6.76, 4.29, 8.14], [1.44, 4.86, 5.84], [9.25, 6.11, 3.44], [8.82, 1.01, 9.78], [7.92, 6.64, 9.1], [10.97, 1.11, 2.06], [6.45, 9.91, 7.05], [3.15, 8.12, 3.66], [10.35, 2.94, 4.56], [3.73, 9.7, 7.17], [3.25, 0.43, 9.41], [10.27, 4.51, 8.33], [2.35, 2.75, 0.65], [3.84, 0.38, 1.34], [2.13, 2.8, 3.47], [4.82, 4.0, 6.13], [5.32, 4.04, 11.06]], "O": [[3.43, 2.9, 9.65], [8.03, 4.64, 5.65], [10.21, 8.29, 8.5], [4.47, 6.49, 9.19], [3.21, 4.73, 8.07], [3.62, 4.96, 3.62], [5.56, 1.68, 7.7], [1.27, 7.19, 7.91], [3.72, 7.07, 6.43], [1.36, 6.12, 2.82], [10.5, 9.39, 10.64], [6.36, 5.41, 3.53], [0.55, 7.31, 4.88], [0.05, 0.49, 8.6], [10.35, 9.93, 3.45], [9.16, 10.03, 7.05], [8.83, 11.01, 1.26], [5.15, 2.82, 2.32], [7.89, 9.3, 9.6], [1.23, 2.79, 7.83], [4.66, 10.44, 4.77], [2.12, 8.5, 10.12], [4.6, 9.23, 9.64], [0.56, 0.85, 5.35], [4.0, 8.87, 1.14], [9.1, 7.15, 6.4], [5.87, 1.05, 10.28], [7.02, 8.49, 4.13], [6.31, 10.71, 2.43], [8.26, 3.56, 10.49], [9.04, 8.41, 1.66], [6.06, 2.06, 4.72]], "Zr": [[10.56, 6.75, 2.04], [6.81, 1.45, 2.95], [3.28, 8.1, 8.44], [6.8, 3.18, 6.3], [1.93, 4.28, 2.05], [10.84, 10.19, 1.29], [10.23, 2.27, 8.44], [8.09, 9.75, 2.93], [10.25, 0.93, 3.99], [11.1, 8.18, 6.61], [3.39, 4.9, 10.26], [6.91, 5.09, 10.22], [4.44, 2.08, 0.2], [4.16, 3.09, 4.33], [9.71, 10.43, 9.13], [7.82, 8.33, 7.74], [5.14, 8.77, 5.84], [10.68, 4.63, 10.72], [8.63, 5.41, 7.54], [4.97, 10.81, 8.49], [7.79, 0.09, 6.27], [1.57, 1.61, 10.04], [3.73, 2.73, 7.55], [2.61, 11.02, 5.65], [2.68, 7.47, 1.74], [5.13, 5.69, 7.33], [1.13, 4.93, 7.84], [8.19, 7.74, 11.0], [7.6, 6.52, 4.57], [1.93, 1.14, 2.06], [3.11, 10.24, 10.95], [7.18, 2.14, 9.24], [2.45, 6.28, 4.76], [4.21, 10.09, 2.8], [9.45, 4.06, 3.16], [9.41, 1.75, 0.62], [1.08, 2.85, 5.32], [1.1, 9.08, 3.91], [0.29, 7.6, 9.93], [5.4, 5.11, 1.75]]}}, "density": {"method": "The volume that VASP's r²SCAN+rVV10 gave after the learned potential's quench.", "known_error": "It was 4% from the measured density (root mean square) in 45 oxide glasses and dense films.", "g_per_cm3": 5.46}, "thermal_conductivity": {"method": "Calculated by the harmonic theory of Allen and Feldman, in r²SCAN+rVV10 without spin, by our plane-wave PAW DFT code. That relaxed the cell's atoms again at its volume, to 0.003 eV/Å, and found its force constants by perturbation theory, at 500 eV and Γ. They were interpolated to 4×4×4 wavevectors, with the long-ranged forces of the Born charges. A mode's diffusivity sums its couplings to the others by the heat flux, and we gave that sum's delta function a Gaussian's standard deviation of 1.1 meV, which is four spacings of the lower half of the modes. The modes have Bose–Einstein statistics, and the structure is frozen at every temperature. Anharmonicity, the long free paths of sound waves, any electrons' heat and a film's interfaces are left out.", "known_error": "It usually reads low, and it failed its check on films. For about 55 bulk oxide glasses at room temperature, it gave a median 0.8 of the measured value, and 0.65 to 1.1 for eight in ten. About a quarter of those were measured as diffusivities, which we multiplied by our own heat capacities. For 19 oxide and nitride films the median was 0.8 too, but that range was 0.5 to 1.6, and it predicted the changes between one laboratory's films no better than assuming none. In–Zn and In–Ga–Zn oxides read 0.45 to 0.75, and no oxide of Hf or Zr could be checked. Other temperatures are nearly unchecked, and the cold values can be much lower still, as Si₃N₄'s was at 100 K.", "cautions": ["Some of these results are doubtful; see the notes after them."], "at_300_k_w_per_m_k": 0.954, "along_x_y_and_z_at_300_k_w_per_m_k": [0.885, 1.02, 0.958], "by_temperature_w_per_m_k": {"100 K": 0.46, "150 K": 0.651, "200 K": 0.788, "250 K": 0.885, "300 K": 0.954, "400 K": 1.04, "500 K": 1.08, "600 K": 1.11}, "notes_on_the_results": {"cautions": ["In this cell, the Bragg reflections are near or over our limit for a glass, so there may be some crystalline order."]}}, "dielectric_response": {"method": "Perturbation theory in r²SCAN+rVV10 by our DFT code, on a shifted 2×2×2 mesh, with the ions' part from the harmonic modes at Γ. One soft mode can dominate that part in a cell.", "known_error": "These weren't themselves checked against measurements. In 356 oxide cells both constants were a median 2% above those of a method in VASP, whose static constant erred by about 25% against measured oxides. That one was 1.6 to 1.8 times too high for five of nine films with much La or Zr, and only 0.4 to 0.6 of the four highest measured constants, those of Nb₂O₅, SrTa₂O₆, LaLuO₃ and a bismuth borate.", "electronic_dielectric_constant": 6.42, "static_dielectric_constant": 26.0, "mean_born_charges_e": {"N": -3.47, "O": -2.75, "Zr": 4.98}}, "notes_on_the_results": {"remarks": ["5 of the 6 melts showed Bragg peaks at first, and ended amorphous only when cooled again, faster."]}, "run_times": ["r²SCAN+rVV10 relaxation, perturbation theory with a field and Allen–Feldman sums in our DFT code (104 atoms): 628 s on 16 vCPUs (AMD EPYC)."]}